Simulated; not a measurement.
{"formula": "YCu3O2(SeO3)2Cl", "space_group": "Pmmn", "property": "magnetic ground state among collinear orders", "method": {"name": "r²SCAN+U (U = 3 eV on Cu)", "program": "dft", "known_error": "It can choose the wrong order, or give one to a crystal that really has none, and on three antiferromagnets of divalent Cu in our tests, r²SCAN with a U made the strongest coupling 1.3 to 1.9 times the measured one. Its competing phases and elements may have used one too. Put on one zero, their energies agreed within 0.13 meV per atom in nine of ten, but about one magnetic run in fifty ended in another state."}, "notes": ["The moments are spins alone, and a site's is that within a sphere whose radius is about 0.4 of its atom's shortest bond.", "A label such as Cu1 counts that element's sites, in the structure's order.", "In our tests on ten oxides and oxychlorides of divalent Cu, the gap in r²SCAN with a U missed measured ones by 0.4 eV on average, and was from 1.0 too narrow to 0.4 too wide."], "caution": "Some of these results are doubtful; see the notes after them.", "structure": {"origin_choice": 2, "cell": {"a": 6.296, "b": 9.466, "c": 7.001}, "sites": [["Y", "2a", 0.25, 0.25, 0.264], ["Cu", "2a", 0.25, 0.25, 0.7951], ["Cu", "4c", 0, 0, 0], ["Se", "4e", 0.25, 0.56, 0.5908], ["Cl", "2b", 0.25, 0.75, 0.1416], ["O", "4e", 0.25, 0.1115, 0.9959], ["O", "4e", 0.25, 0.1197, 0.575], ["O", "8g", 0.0386, 0.5878, 0.7387]], "relaxed_in": "r²SCAN+U (U = 3 eV on Cu)", "starting_structure": "a calculated one from the Materials Project"}, "values": {"magnetic_order": "ferromagnetic", "kind_of_order_is_decided_in_this_method": false, "net_moment_μB_per_formula_unit": 3.0, "magnetisation_T": 0.17, "site_moments_μB": {"Cu1": 0.69, "Cu2": 0.7, "O1": 0.22, "O2": 0.05, "O3": 0.05}, "list_of_orders": [{"order": "spins opposed in none of the Cu2–Cu2 pairs at 3.15 Å, none of the Cu1–Cu2 pairs at 3.18 Å, all at 6.25 Å and none of the Cu1–Cu1 pairs at 6.37 Å", "energy_meV_per_magnetic_atom": -0.4}, {"order": "parallel spins", "energy_meV_per_magnetic_atom": 0}, {"order": "spins opposed in none of the Cu2–Cu2 pairs at 3.15 Å, half of the Cu1–Cu2 pairs at 3.18 Å, half at 6.25 Å and none of the Cu1–Cu1 pairs at 6.37 Å", "energy_meV_per_magnetic_atom": 3.6}, {"order": "spins opposed in all of the Cu2–Cu2 pairs at 3.15 Å, half of the Cu1–Cu2 pairs at 3.18 Å, half at 6.25 Å and none of the Cu1–Cu1 pairs at 6.37 Å", "energy_meV_per_magnetic_atom": 10.3}]}, "ground_state": {"method": "r²SCAN+U", "program": "dft", "energy_above_hull_meV_per_atom": 0}, "notes_on_the_results": {"notes": ["By their coarse meshes of k-points, the list's energies can be several meV off.", "The magnetic order is undecided, since the lowest states are too close to rank with confidence. One of them has opposed spins and no net moment, and the values are for another.", "No state is clearly lower than this one, of those found from 18 collinear starts. The list's distances and energies, per Cu, are from rougher runs with fewer k-points, on the structure relaxed from parallel spins. With the full k-points, and relaxed only where that promised a gain, the best other state lies 0.4 meV per Cu lower. That is so slight that parallel spins are shown by convention. The gap depends on the order: in r²SCAN+U and on the same k-points, another state, with opposed spins and no net moment, has a gap that is 0.09 eV wider. The list leaves out further states, from +3.7 up.", "The electrons with a U may settle in several states, and this is the lowest that a search found in this cell."]}}